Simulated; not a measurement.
{"formula": "Fe4SnAs12", "space_group": "Im-3", "property": "electric field gradients and quadrupole couplings", "method": {"name": "r²SCAN", "program": "dft", "known_error": "In our tests on 74 crystals, none a known magnet or with a U, 83 quadrupole couplings lay typically 10% from the measured ones, but small ones can be far off, and in four salts with nearly degenerate d orbitals Fe's Mössbauer splittings were mostly 1.6 to 3 times too large."}, "notes": ["The gradients are for atoms at rest. Vzz is the tensor's principal value of largest size. A coupling is the size of eQVzz/h, for the isotope's tabulated quadrupole moment Q (Stone, IAEA, INDC(NDS)-0833, 2021).", "Spin–orbit coupling is left out, which can move the gradients at and beside Sn. In our tests it moved some heavy elements' by next to nothing, and Bi's in Bi₂Se₃ by over half.", "The gradients are those of the magnetic state, whose order, uneven filling of the orbitals or slight distortion can give a site a gradient or an asymmetry that the structure's symmetry forbids. Where it makes a site's atoms differ, the largest is given. An NQR line leaves out the hyperfine field of that order, which would split it.", "The remaining notes are on the crystal's structure and ground state.", "r²SCAN puts the magnetic metals Cr, Fe and Co too low in energy beside many of their compounds, so one that has been made can seem unstable, most of all where that element is among its competing phases.", "r²SCAN can give a metal moments that are too large, or that the real one lacks, and can choose the wrong order."], "caution": "Some of these results are doubtful; see the notes after them.", "values": {"sites": {"Fe": {"Vzz_1e21_V_per_m2": 6.5, "asymmetry": 0.0}, "Sn": {"Vzz_1e21_V_per_m2": 0.0}, "As": {"Vzz_1e21_V_per_m2": -15.9, "asymmetry": 0.58, "Vzz_axis": "along ⟨100⟩", "isotope": "75As", "quadrupole_coupling_size_MHz": 120, "highest_NQR_line_MHz": 63.0}}}, "structure": {"cell": {"a": 8.37}, "sites": [["Fe", "8c", 0.25, 0.25, 0.25], ["Sn", "2a", 0, 0, 0], ["As", "24g", 0, 0.1511, 0.3443]], "relaxed_in": "r²SCAN", "starting_structure": "a calculated one from the Alexandria database"}, "ground_state": {"method": "r²SCAN", "program": "dft", "energy_above_hull_meV_per_atom": 59, "magnetic_order": "antiferromagnetic"}, "notes_on_the_results": {"notes": ["By Löwdin's projections, As's p orbital along the axis of Vzz holds 1.29 electrons, and the two across it 1.06 each on average. These counts move charge from anions to cations, so they compare only between sites with like neighbours, and to about 0.03 electron. In our tests such counts followed large changes of a gradient, but not always those of about 10%.", "At Fe, a coarser mesh of k-points may change the gradient by up to a quarter, or by 0.04 × 10²¹ V/m² where it is small."]}, "run_times": {"this_property": ["r²SCAN single point with electric field gradients, 2 runs (34 atoms, spin-polarised): 47 s (5×5×5 k-mesh) and 78 s (250 k-points) on 16 vCPUs (Intel Xeon).", "r²SCAN single point (34 atoms, 250 k-points, spin-polarised): 2.0 min on 16 vCPUs (Intel Xeon).", "Together these used 65 vCPU-minutes."]}}